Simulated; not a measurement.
{"formula": "Y5BiP6", "space_group": "C2/m", "property": "electric field gradients and quadrupole couplings", "method": {"name": "r²SCAN", "program": "dft", "known_error": "In our tests on 74 crystals, 83 quadrupole couplings of various elements lay typically 10% from the measured ones, and within 25% four times in five, though small ones can be far off."}, "notes": ["The gradients are for atoms at rest. Vzz is the tensor's principal value of largest size. A coupling is the size of eQVzz/h, for the isotope's tabulated quadrupole moment Q (Stone, IAEA, INDC(NDS)-0833, 2021, and for Bi arXiv:2503.19488). A site's number counts its element's sites in the structure's order. The gradients are calculated with harder PAW data than usual, which can change the gradients at elements other than Bi by about a tenth.", "Spin–orbit coupling is left out, which can move the gradients at and beside Bi. In our tests it moved some heavy elements' by next to nothing, and Bi's in Bi₂Se₃ by over half.", "The remaining notes are on the crystal's structure and ground state.", "Without spin–orbit coupling, the gap in r²SCAN of a compound of Pb, Bi or Po can be far wider than the real one, as it is in PbTe and Bi₂Te₃."], "structure": {"cell": {"a": 7.006, "b": 12.138, "c": 7.002, "beta": 109.48}, "sites": [["Y", "2a", 0, 0, 0], ["Y", "4g", 0, 0.3345, 0], ["Y", "4h", 0, 0.1674, 0.5], ["Bi", "2d", 0, 0.5, 0.5], ["P", "4i", 0.246, 0, 0.7542], ["P", "8j", 0.2465, 0.1693, 0.2475]], "relaxed_in": "r²SCAN", "starting_structure": "a calculated one from the Alexandria database"}, "values": {"sites": {"Y1": {"Vzz_1e21_V_per_m2": 0.57, "asymmetry": 0.14}, "Y2": {"Vzz_1e21_V_per_m2": 0.43, "asymmetry": 0.68}, "Y3": {"Vzz_1e21_V_per_m2": -0.52, "asymmetry": 0.47}, "Bi": {"Vzz_1e21_V_per_m2": 1.83, "asymmetry": 0.42, "Vzz_axis": "towards a neighbouring P", "isotope": "209Bi", "quadrupole_coupling_size_MHz": 18.7, "highest_NQR_line_MHz": 3.07}, "P1": {"Vzz_1e21_V_per_m2": 3.37, "asymmetry": 0.2}, "P2": {"Vzz_1e21_V_per_m2": 3.53, "asymmetry": 0.07}}}, "ground_state": {"method": "r²SCAN", "program": "dft", "energy_above_hull_meV_per_atom": 68, "magnetic_order": "none"}, "notes_on_the_results": {"notes": ["By Löwdin's projections, Bi's p orbital along the axis of Vzz holds 0.76 electrons, and the two across it 0.76 each on average. These counts move charge from anions to cations, so they compare only between sites with like neighbours, and to about 0.03 electron. In our tests an imbalance of under 0.2 electron followed the gradient poorly."]}, "run_times": {"this_property": ["r²SCAN single point with electric field gradients, 2 runs (12 atoms, 800 eV cutoff): 21 s (288 k-points) and 40 s (9×9×9 k-mesh) on 16 vCPUs (AMD EPYC).", "r²SCAN single point (12 atoms, 288 k-points): 13 s on 16 vCPUs (AMD EPYC).", "Together these used 20 vCPU-minutes."]}}